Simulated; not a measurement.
{"formula": "Ge4Se3S", "space_group": "P-1", "property": "a dopant's or impurity's charge states, levels and formation energy", "of": {"defect": "Mg on Ge's site", "site": ["Ge", "2i", 0.2418, 0.616, 0.6208]}, "series": ["Guests on Ge's site in Ge4Se3S (P-1)", "Mg on Ge's site in different crystals"], "results": {"r²SCAN+rVV10": {"method": {"name": "r²SCAN+rVV10 supercell at one k-point, searched from several starting structures in PBEsol, corrected for its size, and set against HSE06's band edges, with the energies of the states that are stable or nearly so from a larger supercell of 144 atoms at four k-points", "program": "VASP 6.6.1 for the supercells and the alignment of the band edges, and our DFT code for the host's permittivities, gap in HSE06 and competing phases, with our own scripts for the search, the relaxations and the size correction", "known_error": "As it's run here, against 16 measured levels of s and p elements on a site (12 in Si or Ge), this method was 0.09 eV off on average, or 7% of the gap (34% at worst), where guessing mid-gap is 31% off. That passed our mark. It gave no value for 2 more. The tests of the method as it's run here weren't blind: the calculation, and our rules for which values count, were refined after results on those cases had been seen, though nothing was fitted to them. Formation energies were checked only for 8 interstitial 3d metals in Si, and were 0.43 eV (16%) from measured ones on average, and mostly too low.", "formation_energies": "They are VASP's, all shifted by under 0.01 eV, which is our DFT code's difference from it on single points at a charge of 0, each with its own elements. That is because VASP's PAW files here are lighter."}, "values": {"host_band_gap_in_HSE06_eV": 1.46, "stable_charges": [0], "transition_levels": [], "formation_energy_with_fermi_level_at_valence_band_top_eV": {"0": 1.11}, "formation_energy_with_fermi_level_in_mid_gap_eV": 1.11, "growth_for_these_energies": {"favours_the_defect": "most", "chemical_potentials_from_elements_at_0_K_eV": {"Mg": -2.93, "Ge": 0.0}, "in_equilibrium_with": ["the phases into which the crystal would decompose, in its place", "elemental Ge", "solid GeS₂ from the Materials Project", "solid Mg₂GeS₄ from the Materials Project"]}}, "bader_charges": {"method": "Bader's partition of r²SCAN+rVV10's density in our DFT code, on VASP's structures and spins, in units of e. They are usually much smaller than formal charges.", "by_the_cell's_charge": {"0": {"guest": 1.66, "atom_that_it_replaces": 0.74, "nearest_neighbours": [{"element": "Se", "count": 3, "mean_charge": -0.87, "in_the_perfect_crystal": -0.68}, {"element": "S", "count": 1, "mean_charge": -1.06, "in_the_perfect_crystal": -0.86}]}}}, "second_code": {"method": "Our DFT code repeated the stable states in r²SCAN+rVV10 as single points on VASP's structures and spins, with its own PAW files and its own energies of the elements. It then searched each for a lower electronic state, with the spin free and the atoms held. The structures, the band edges, any change in a larger supercell and any hydrogen-like estimate are taken from the first calculation, so those aren't checked.", "formation_energy_from_the_elements_in_mid_gap": {"VASP_eV": -1.83, "dft_eV": -1.82, "difference_as_percent": 0.1}, "search_by_charge": {"0": "It found no state more than 0.05 eV lower."}}}, "HSE06": {"method": {"name": "HSE06 supercell at one k-point, with the atoms relaxed from where r²SCAN+rVV10 left them after a search in PBEsol, and corrected for its size, with r²SCAN+rVV10's changes of energy in a larger supercell of 144 atoms at four k-points", "program": "Our DFT code, after the semilocal runs in VASP 6.6.1, with our own scripts for the search, the relaxations and the size correction", "known_error": "As it's run here, against 18 measured levels of s and p elements on a site (13 in Si or Ge), this method was 0.08 eV off on average, or 9% of the gap (36% at worst), and mostly too high, where guessing mid-gap is 32% off. That passed our mark. The tests of the method as it's run here weren't blind: the calculation, and our rules for which values count, were refined after results on those cases had been seen, though nothing was fitted to them."}, "values": {"host_band_gap_eV": 1.47, "stable_charges": [0], "transition_levels": []}}, "DD-RSH-CAM": {"method": {"name": "DD-RSH-CAM supercell at one k-point, with the atoms relaxed from where r²SCAN+rVV10 left them after a search in PBEsol, and corrected for its size, with r²SCAN+rVV10's changes of energy in a larger supercell of 144 atoms at four k-points", "program": "Our DFT code, after the semilocal runs in VASP 6.6.1, with our own scripts for the search, the relaxations and the size correction", "known_error": "As it's run here, against 16 measured levels of s and p elements on a site (13 in Si or Ge), this method was 0.10 eV off on average, or 10% of the gap (42% at worst), and mostly too high, where guessing mid-gap is 31% off. That passed our mark. It gave no value for 2 more. The tests of the method as it's run here weren't blind: the calculation, and our rules for which values count, were refined after results on those cases had been seen, though nothing was fitted to them."}, "values": {"host_band_gap_eV": 1.41, "stable_charges": [0], "transition_levels": []}}}, "agreement": "The functionals r²SCAN+rVV10, HSE06 and DD-RSH-CAM agree that this defect stays neutral, with no donor or acceptor level. These results aren't independent: the hybrids start from r²SCAN+rVV10's structures and spins, or from each other's, and try no other charge, and r²SCAN+rVV10 takes HSE06's band edges.", "formation_energy_from_the_elements_in_mid_gap": {"about": "The guest comes from its element at 0 K, and any atom that it replaces returns to its own, so no compound limits their chemical potentials. The Fermi level is in the middle of HSE06's gap, and each method has its own lowest charge there. The elements have r²SCAN's structures and magnetic orders in each method, but for weak moments and moves worth under 0.05 eV, and any change that r²SCAN found in a larger supercell is added in each. Unless it's noted otherwise, the r²SCAN and rev-vdW-DF2 values are VASP's, shifted by our DFT code's difference from it on single points in r²SCAN. The HSE06 value comes from the same code and supercells as its levels, with no dispersion forces. The rev-vdW-DF2 value comes from single points in VASP on r²SCAN's structures and spins, at each charge within 0.5 eV of the lowest in r²SCAN. HSE06's and rev-vdW-DF2's formation energies haven't been checked against measurements.", "r²SCAN+rVV10": {"program": "VASP, shifted towards our DFT code", "charge": 0, "energy_eV": -1.82}, "HSE06": {"program": "our DFT code", "charge": 0, "energy_eV": -1.77, "by_charge_with_fermi_level_at_valence_band_top_eV": {"0": -1.77}}, "rev-vdW-DF2": {"program": "VASP, shifted towards our DFT code", "charge": 0, "energy_eV": -1.41}, "agreement": {"on_the_sign": "they agree", "spread_eV": 0.41, "spread_as_percent_of_the_mean_size": 25}}, "explaining_quantities": {"about": "These are for the first supercell, and the charges that came out stable, except those whose energy is only an estimate. Each functional relaxes from the last one's structure, and stops once it's predicted to gain under 8 meV more (16 in r²SCAN, after its first step), so distances may be a few hundredths of an Å off its own minimum, or still the last one's. One k-point can split bonds that should be equal, by as much as 6% for a soft centre in a narrow gap, and so a splitting of that size doesn't show a real distortion. A guest's move off its site may be false too. Orbitals are Kohn–Sham ones at the supercell's one k-point, which misses the band edges, and count from that functional's own valence-band top with no correction for the cell's charge, so they aren't transition levels. The nearest atoms needn't all be bonded.", "host_band_edges_on_r²SCAN+rVV10's_structure_with_the_mean_potentials_aligned": {"r²SCAN+rVV10": {"valence_band_top_eV": 0.0, "conduction_band_bottom_eV": 1.1}, "HSE06": {"valence_band_top_eV": -0.16, "conduction_band_bottom_eV": 1.3}}, "host_static_permittivity_in_r²SCAN_principal_values": [17.0, 17.6, 21.9], "r²SCAN+rVV10": {"moments_and_shares": "within VASP's atomic spheres", "nearest_atoms_of_the_replaced_atom_Å": {"S": [2.44], "Se": [2.57, 2.59]}, "by_charge": {"0": {"nearest_atoms_Å": {"S": [2.47], "Se": [2.57, 2.61]}, "guest_off_its_site_Å": 0.18, "largest_move_of_a_host_atom_Å": 0.19, "the_cell's_moment_μB": 0, "highest_filled_orbital": {"eV": -0.17, "percent_on_the_guest": 0}, "lowest_empty_orbital": {"eV": 1.21, "percent_on_the_guest": 2}}}}, "HSE06": {"moments_and_shares": "Hirshfeld's and Voronoi's, in our DFT code", "nearest_atoms_of_the_replaced_atom_Å": {"S": [2.43], "Se": [2.57, 2.57]}, "by_charge": {"0": {"nearest_atoms_Å": {"S": [2.46], "Se": [2.59, 2.62]}, "guest_off_its_site_Å": 0.16, "largest_move_of_a_host_atom_Å": 0.18, "the_cell's_moment_μB": 0, "highest_filled_orbital": {"eV": -0.17, "percent_on_the_guest": 0}, "lowest_empty_orbital": {"eV": 1.57, "percent_on_the_guest": 6}}}}, "DD-RSH-CAM": {"moments_and_shares": "Hirshfeld's and Voronoi's, in our DFT code", "nearest_atoms_of_the_replaced_atom_Å": {"S": [2.43], "Se": [2.57, 2.58]}, "by_charge": {"0": {"nearest_atoms_Å": {"S": [2.46], "Se": [2.59, 2.62]}, "guest_off_its_site_Å": 0.16, "largest_move_of_a_host_atom_Å": 0.19, "the_cell's_moment_μB": 0, "highest_filled_orbital": {"eV": -0.15, "percent_on_the_guest": 0}, "lowest_empty_orbital": {"eV": 1.53, "percent_on_the_guest": 6}}}}}, "structure": {"host": {"relaxed_in": "r²SCAN+rVV10", "relaxed_by": "our DFT code", "cell": {"a": 5.879, "b": 5.879, "c": 11.485, "alpha": 101.76, "beta": 102.22, "gamma": 100.71}, "sites": [["Ge", "2i", 0.1277, 0.246, 0.1248], ["Ge", "2i", 0.2418, 0.616, 0.6208], ["Ge", "2i", 0.2437, 0.8702, 0.3798], ["Ge", "2i", 0.3627, 0.2547, 0.8678], ["Se", "2i", 0.2075, 0.697, 0.1512], ["Se", "2i", 0.2975, 0.8064, 0.8498], ["Se", "2i", 0.3033, 0.2989, 0.3545], ["S", "2i", 0.1889, 0.2112, 0.6502]], "starting_structure": "an ordered model of a disordered alloy, made by putting other elements into a structure from the Materials Project or the Crystallography Open Database and relaxing it with the learned potential PET-OMat"}, "defect_in_r²SCAN+rVV10": {"supercell_vectors_Å": [[-11.759, 0.017, -0.021], [3.539, -2.952, -10.849], [-3.71, -11.548, 0.007]], "the_16_nearest_atoms_from_the_guest_by_charge_Å": {"0": [["S", 0.05, -2.47, 0.11], ["Se", -0.35, 0.46, 2.5], ["Se", 2.57, 0.47, 0.05], ["Se", -3.1, 0.37, 0.2], ["S", -0.89, 3.24, 0.24], ["Ge", -1.88, -0.66, -2.8], ["Se", 1.46, -1.08, -3.0], ["Ge", 0.39, 2.12, -2.78], ["Ge", -2.29, -2.87, -0.15], ["Ge", 0.53, -2.76, 2.47], ["Ge", 2.56, 2.98, -0.15], ["Ge", 3.02, 0.11, 2.53], ["Ge", -2.82, 0.04, 2.77], ["Ge", -0.46, 2.97, 2.67], ["S", -1.99, 1.75, -3.16], ["Ge", -3.26, 2.9, -0.14]]}}}, "notes": {"on all the methods": ["Charges from +2 to −2 were calculated, in a supercell of 64 atoms whose images lie 11.8 Å apart. There, at one mean-value k-point, away from Γ, VASP relaxed 66 defect structures with PBEsol, and then, with r²SCAN+rVV10, the best at each charge that the defect held. A relaxation stops, often at its first step in the second functional, once it is predicted to gain under 4 meV more in the first or 8 meV in the second (16 after its first step), and that gain is counted. One that runs out of steps may have up to 50 meV left. The size correction (after Kumagai and Oba) uses a static permittivity of 17 to 22 by axis. Of the structures in PBEsol, 4 began from random distortions on the reported site, at a charge of 0. Where PBEsol left other forms near the best there, the lowest few were relaxed in r²SCAN+rVV10 too. That stage found no clearly lower state that is counted. Since the first supercell's size can decide between close structures, two more of them, at a charge of 0, were relaxed in r²SCAN+rVV10 in a larger one too. No clearly lower state came of that. Each of three sites of Ge had its own search through the charges. The numbers here are for the site Ge2, on which the defect costs least in r²SCAN+rVV10, to within 0.1 eV, in mid-gap. Of the four sites that Ge has, only three were calculated.", "The levels on the other sites are only for information, and are from r²SCAN+rVV10's energies in the first supercell, counted from HSE06's valence-band top. On Ge3 it costs 0.06 eV more in mid-gap, and has no level in the gap. On Ge1 it costs 0.08 eV more in mid-gap, and has no level in the gap.", "An electron that might trap itself beside it wasn't sought.", "Only the nearest neighbours are listed, so longer bonds may be left out.", "An element's sites are numbered in the order in which the structure lists them.", "Every value leaves out spin–orbit coupling, which in r²SCAN+rVV10 hardly changes the host's gap.", "The host was relaxed with its symmetry kept. On a coarser k-mesh that both codes took, VASP's gap with the supercell's PAW files differs from our DFT code's in HSE06 by −0.006 eV (−0.4%), and in DD-RSH-CAM by +0.026 eV (+1.8%).", "DD-RSH-CAM's share of exact exchange comes from the electronic permittivity in r²SCAN, and wasn't made self-consistent. Fitted to the screening in the random-phase approximation on r²SCAN's bands, its inverse range is 1.24 Å⁻¹.", "The search can still miss a lower structure. In 91 settled defects of a random sample, twelve further random starting structures at each charge that they held lowered the least energy at some Fermi level by over 0.1 eV in 11, in r²SCAN's first supercell. The median of those falls was 0.4 eV (17% of the gap), and the largest 1.9 eV. Counting unstable charges too, 27 of 424 states fell by over 0.1 eV. This record's values include no such further random structures.", "To scale any error here, 0.1 eV is 6.9% of this crystal's gap in HSE06. The tests and other runs of ours that the methods' notes cite mostly used earlier builds of the programs."], "on r²SCAN+rVV10": ["Aligned by the mean electrostatic potential, HSE06's valence-band top lies 0.16 eV below r²SCAN+rVV10's, and its conduction-band bottom 0.19 eV above r²SCAN+rVV10's, whose gap is 1.10 eV with the supercell's settings. Unless it is said below, a deep level stays put while those edges move, so its depth changes by that edge's shift.", "With r²SCAN+rVV10, VASP also relaxed the states that are stable or nearly so in a larger supercell, of 144 atoms whose images lie 15.6 Å apart, and corrected them likewise. That changed their energies by −0.11 eV at 0. In that cell they and the perfect crystal were last relaxed with four k-points in place of one, which by itself changed their energies by up to 0.02 eV. The results include those changes, while the structures are the first cell's. Any other charge takes the change of the nearest one that was repeated. Counting from the valence-band top, the first cell alone gave no level in the gap. A still larger cell might move the formation energy by up to as much again, either way.", "The defect is neutral at every Fermi level, with no level in the gap.", "At a charge of 0, it has 1 S at 2.47 Å and 3 Se at 2.57 to 3.13 Å, where Ge had 1 S at 2.44 Å and 2 Se at 2.57 Å.", "These energies put the crystal 31 meV per atom above its competing phases of other formulas, so it is taken as level with them, which narrows the chemical potentials' range or fixes them.", "The chemical potentials rest on energies at 0 K in r²SCAN+rVV10, by our DFT code, of the elements, the host and any competing phases, each relaxed within its symmetry and searched for lower magnetic states in small cells. Those phases were picked from lists of known and predicted crystals by earlier calculations and learned potentials' estimates, so one may have been missed. Unmeasured cells that seem to be only the host with a little of the guest weren't counted."], "on HSE06": ["Our DFT code then relaxed the perfect cell and one of the defect's structures in HSE06, on the same lattice but without dispersion forces. The perfect cell's atoms moved by up to 0.02 Å, which gained 0.02 eV, and the defect's structures were given the same moves beforehand. The valence-band top and the gap of 1.47 eV are HSE06's by our DFT code for the crystal's own cell, whose atoms were relaxed likewise, but on a k-mesh and with its symmetry kept. That widened the gap by 0.01 eV.", "At each structure's end our DFT code searched for a lower electronic state, with the net spin free. The atoms were held in that search, so it can miss a state that is lower only once they have moved. For the states that count it found none more than 0.03 eV lower.", "With r²SCAN+rVV10, VASP also relaxed the states that are stable or nearly so in a larger supercell, of 144 atoms whose images lie 15.6 Å apart, and corrected them likewise. That changed their energies by −0.11 eV at 0. In that cell they and the perfect crystal were last relaxed with four k-points in place of one, which by itself changed their energies by up to 0.02 eV. HSE06 wasn't run in that cell, and its energies at those charges are given the same changes. Any other charge takes the change of the nearest one that was repeated.", "The defect is neutral at every Fermi level, with no level found in the gap. No positive state was found to be stable in the gap. No negative state was found to be stable in the gap.", "Counting from the valence-band top, the study from r²SCAN+rVV10's energies, in HSE06's gap of 1.46 eV on r²SCAN's structure, has no level in the gap.", "At a charge of 0, it has 1 S at 2.46 Å and 2 Se at 2.59 to 2.62 Å, where Ge had 1 S at 2.44 Å and 2 Se at 2.56 Å.", "The defect's own relaxation in HSE06 gained 0.02 eV at 0."], "on DD-RSH-CAM": ["Our DFT code then relaxed the perfect cell and one of the defect's structures in DD-RSH-CAM, on the same lattice but without dispersion forces. The perfect cell's atoms moved by up to 0.02 Å, which gained 0.01 eV, and the defect's structures were given the same moves beforehand. The valence-band top and the gap of 1.41 eV are DD-RSH-CAM's by our DFT code for the crystal's own cell, whose atoms were relaxed likewise, but on a k-mesh and with its symmetry kept. That hardly changed the gap. DD-RSH-CAM's share of exact exchange falls from 100% at short range to 8% at long range, which is the inverse of the crystal's electronic permittivity, and is half way between at 0.4 Å.", "At each structure's end our DFT code searched for a lower electronic state, with the net spin free. The atoms were held in that search, so it can miss a state that is lower only once they have moved. For the states that count it found none more than 0.03 eV lower.", "With r²SCAN+rVV10, VASP also relaxed the states that are stable or nearly so in a larger supercell, of 144 atoms whose images lie 15.6 Å apart, and corrected them likewise. That changed their energies by −0.11 eV at 0. In that cell they and the perfect crystal were last relaxed with four k-points in place of one, which by itself changed their energies by up to 0.02 eV. DD-RSH-CAM wasn't run in that cell, and its energies at those charges are given the same changes. Any other charge takes the change of the nearest one that was repeated.", "The defect is neutral at every Fermi level, with no level found in the gap. No positive state was found to be stable in the gap. No negative state was found to be stable in the gap.", "Counting from the valence-band top, the study from r²SCAN+rVV10's energies, in HSE06's gap of 1.5 eV, has no level in the gap.", "At a charge of 0, it has 1 S at 2.46 Å and 2 Se at 2.59 to 2.62 Å, where Ge had 1 S at 2.44 Å and 2 Se at 2.57 Å.", "The defect's own relaxation in DD-RSH-CAM gained 0.02 eV at 0."]}, "run_times": ["HSE06 single point, with a search for lower states, in our DFT code (64 atoms): 350 s on 8 vCPUs (Intel Xeon).", "HSE06 relaxation, with a search for lower states, in our DFT code, 2 runs (64 atoms): 213 to 866 s each on 8 vCPUs (Intel Xeon).", "HSE06 band edges of the host in our DFT code (16 atoms): 18 s on 16 vCPUs (AMD EPYC).", "HSE06 relaxation of the host's own cell in our DFT code (16 atoms): 236 s on 8 vCPUs (Intel Xeon).", "HSE06 band edges of the host in our DFT code (16 atoms): 35 s on 8 vCPUs (AMD EPYC).", "DD-RSH-CAM single point, with a search for lower states, in our DFT code (64 atoms): 487 s on 8 vCPUs (Intel Xeon).", "DD-RSH-CAM relaxation, with a search for lower states, in our DFT code, 2 runs (64 atoms): 462 to 907 s each on 8 vCPUs (Intel Xeon).", "DD-RSH-CAM band edges of the host in our DFT code (16 atoms): 32 s on 16 vCPUs (AMD EPYC).", "DD-RSH-CAM relaxation of the host's own cell in our DFT code (16 atoms): 495 s on 8 vCPUs (Intel Xeon).", "DD-RSH-CAM band edges of the host in our DFT code (16 atoms): 177 s on 8 vCPUs (Intel Xeon).", "HSE06 single point of a reference in our DFT code, 2 runs (2 atoms): 16 to 17 s each on 8 vCPUs (AMD EPYC).", "r²SCAN+rVV10 single point, with a search for lower states, in our DFT code, 2 runs (64 atoms): 83 to 228 s each on 8 vCPUs (Intel Xeon).", "r²SCAN+rVV10 single point of a reference in our DFT code, 2 runs (2 atoms): 3 to 5 s each on 8 vCPUs (AMD EPYC, Intel Xeon)."]}